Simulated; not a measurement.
{"step": "CH3OH* → CH2OH* + H*", "face": "NiSi(111)", "about": "Part of a network of reactions for the thermal atomic layer deposition of NiSi on itself. The slab was cut from the crystal at rev-vdW-DF2's lattice (a = 5.156, b = 3.364, c = 5.600 Å), and is 8.2 Å thick, with its lowest 57% of atoms held and Ni and Si outermost. In rev-vdW-DF2 it had the lowest surface energy, by only 1 to 3%, of 39 endings of 9 low-index faces that aren't polar, each in its smallest cell, at chemical potentials midway between those of the film's equilibria with its two neighbouring solids. In rev-vdW-DF2's tests of this slab with Cl, CO and an adatom, a finer k-mesh than the energies' moved an energy of adsorption by up to 0.01 eV (0.8%), a wider cell (where the site was the same) by 0.009 eV (0.7%), and more held layers by 0.03 eV (2.3%), where the percentages are of those energies' mean size.", "method": "Plane-wave PAW DFT in our DFT code. rev-vdW-DF2 made the structures and vibrations, from starts that learned potentials proposed, and r²SCAN+rVV10, optB88-vdW and RPBE are single points on those structures. optB88-vdW is close kin to rev-vdW-DF2, so their agreement shows little, and RPBE has no dispersion, so it binds large fragments too weakly. A star marks what is adsorbed. Each fragment is alone in its cell on a clean face, where a film that grows is crowded and rough. Energies are electronic, with no zero-point energy unless they say so. The slab is Ni42Si48, with its lowest 51 atoms held, in a cell of 1.16 nm² by 25 Å, with a dipole correction. Its k-mesh is 2×2 shifted for structures and 3×3 shifted for energies, which are extrapolated from a Gaussian smearing of 0.2 eV. Each energy had a search for lower electronic states. rev-vdW-DF2's also tested for a magnet, and the other methods have spin only where it found one. Wavenumbers are with the slab held still, so by the reduced mass the stretch of a bond to one of its atoms is too low, by up to about half where that atom is much the lighter. Reactants and products are each at their lowest found, and apart, from runs that aren't among those timed here. Free molecules and solids were relaxed in rev-vdW-DF2 too, in cells and meshes of their own, and each method has one cutoff for them and the slab. Atoms count as bonded within 1.22 times the sum of their covalent radii plus 0.1 Å, and hollows of different stacking aren't told apart.", "search": "The learned potential PET-MAD began 18 scans and 40 guesses with the bonds half made, and refined the lowest, which it also tried at 24 other places. Another learned potential climbed from 32 copies of the lowest tops. DFT tried 3 of the lowest paths, and a lower one may exist. Moves between sites and conformers are taken to be faster than the step. One calculator jumped between all these structures, which is the likely cause of any warning on its trajectory's energy.", "known_errors": ["Against 15 barriers of small molecules on Ru, Rh, Ir and NiAl, derived from measurements (three are those of functionals that match molecular beams, one of them RPBE), the mean absolute error was 0.41 eV (46% of the mean size) in rev-vdW-DF2, 0.50 (55%) in r²SCAN+rVV10, 0.35 (39%) in optB88-vdW and 0.16 (18%) in RPBE. On average rev-vdW-DF2 put the 7 from the gas 0.56 eV (77%) too low, the 5 splittings on the surface 0.29 eV (31%) too low and the 3 recombinations 0.28 eV (22%) too high. In rev-vdW-DF2, 29 differences between them of over 0.2 eV (0.87 on average) were 58% off, and 86% had the right sign. So rev-vdW-DF2 missed our pass mark (0.2 eV and 25%, with differences under 50% off and 85% right in sign). RPBE met it. Trends between faces are barely tested. No measured case had a halogen, a precursor or a large ligand, or was on Mo or a silicide.", "A random 162 steps were searched again on PET-MAD alone, about three times as hard and from another seed. In rev-vdW-DF2 its top was over 0.1 eV lower (about 14% of a typical barrier) in 24, and that much higher in 11. Only 10 of the lower ones were converged saddles that lead to the products, and those were at most 0.5 eV lower.", "As a test of the program alone, VASP made r²SCAN+rVV10 single points on the same structures for 1099 steps of smaller fragments without spin. Its barriers differed from our DFT code's by a mean 0.004 eV (0.6% of their mean size), and by at most 0.03."], "outcome": "The top is a saddle that was converged on DFT's forces, with a negative curvature along its mode. DFT relaxations from its two sides gave the structures before and after it. Those could stop at 0.05 eV/Å, so either may be a shelf and no true minimum.", "top_above_the_reactants_eV": {"rev-vdW-DF2": 1.59, "r²SCAN+rVV10": 1.66, "optB88-vdW": 1.67, "RPBE": 1.54, "range": "0.13 eV, 8% of their mean size (0.08 eV without RPBE)"}, "top_above_the_free_molecule_eV": {"rev-vdW-DF2": 0.75, "r²SCAN+rVV10": 0.63, "optB88-vdW": 0.83, "RPBE": 1.3, "range": "0.67 eV, 76% of their mean size (0.20 eV without RPBE)", "signs": "agree"}, "reaction_energy_eV": {"rev-vdW-DF2": -0.41, "r²SCAN+rVV10": -0.48, "optB88-vdW": -0.43, "RPBE": -0.34, "range": "0.14 eV, 34% of their mean size (0.07 eV without RPBE)", "signs": "agree"}, "rates": {"about": "By transition-state theory, at kT/h over the highest in free energy of the top and the two sides, with no tunnelling, diffusion or count of equivalent paths. Where two fragments meet, a constant is per site, and is to be multiplied by both coverages. The adsorbate's atoms vibrate harmonically on a rigid slab, with imaginary modes and those under 50 cm⁻¹ raised to that, which understates the entropy of what is loosely bound.", "°C": [200, 300, 400], "forward": {"rev-vdW-DF2_zero_point_change_to_the_top_eV": -0.17, "rev-vdW-DF2_prefactor_over_the_top_at_300_°C_per_s": "7.5e+12", "log10_rate_constant_per_s": {"rev-vdW-DF2": [-2.3, 0.4, 2.3], "r²SCAN+rVV10": [-3.0, -0.2, 1.8], "optB88-vdW": [-3.1, -0.2, 1.8], "RPBE": [-1.7, 0.9, 2.7], "range": [1.4, 1.1, 0.9], "range_without_RPBE": [0.8, 0.6, 0.5]}}, "backward": {"rev-vdW-DF2_zero_point_change_to_the_top_eV": -0.07, "rev-vdW-DF2_prefactor_over_the_top_at_300_°C_per_s": "5.7e+13", "log10_rate_constant_per_s": {"rev-vdW-DF2": [-6.9, -3.2, -0.7], "r²SCAN+rVV10": [-8.4, -4.5, -1.7], "optB88-vdW": [-7.9, -4.0, -1.3], "RPBE": [-5.7, -2.2, 0.2], "range": [2.7, 2.3, 1.9], "range_without_RPBE": [1.5, 1.3, 1.0]}}, "from_the_gas": {"about": "Of an ideal gas that is trapped at every collision, and then either leaves or takes this step, on 15 sites a nm².", "collisions_per_site_and_s_at_10_Pa": [14000.0, 13000.0, 12000.0], "log10_chance_per_collision": {"rev-vdW-DF2": [-10.4, -9.1, -8.2], "r²SCAN+rVV10": [-9.1, -8.1, -7.3], "optB88-vdW": [-11.3, -9.8, -8.8], "RPBE": [-16.3, -13.9, -12.3], "range": [7.2, 5.8, 5.0], "range_without_RPBE": [2.2, 1.7, 1.5]}}}, "in_rev-vdW-DF2": {"apart": {"CH3OH*": "O to 1 Si", "CH2OH*": "C to 1 Si; O to 1 Si", "H*": "H to 1 Si"}, "along_the_path": {"before": {"eV_against_the_top_on_the_structures_mesh": -1.04, "parting_C1–H3_Å": 1.11, "bonded": "no bond to the slab"}, "top": {"eV_against_the_top_on_the_structures_mesh": 0.0, "parting_C1–H3_Å": 1.56, "bonded": "C to 1 Si; H to 1 Si"}, "after": {"eV_against_the_top_on_the_structures_mesh": -1.11, "parting_C1–H3_Å": 2.46, "bonded": "C to 1 Si; H to 1 Ni"}}, "at_the_top": {"bonds_to_the_slab_Å": {"C1–Si(s)": [2.26], "H3–Si(s)": [1.66]}, "own_bonds_Å": {"C1–H2": 1.11, "C1–H4": 1.1, "C1–O5": 1.37, "O5–H6": 0.98}, "bader_charge_e": -0.29, "bader_charges_e": {"C1": 0.33, "H2": 0.06, "H3": -0.23, "H4": 0.08, "O5": -1.06, "H6": 0.55}, "work_function_eV": {"clean": 4.92, "with_it": 4.7}, "largest_move_of_a_slab_atom_Å": 0.14, "wavenumbers_cm-1": "1129i 48 80 139 185 327 464 726 808 1047 1092 1143 1332 1396 1573 2886 3015 3428", "structure_Å": "C1 0.00 0.00 2.09; H2 -0.82 0.72 1.88; H3 0.33 -1.18 1.14; H4 -0.37 -0.81 2.74; O5 1.15 0.52 2.63; H6 1.47 1.26 2.06; Si(s) 0.32 -0.13 -0.14"}}, "notes": ["No barrier was sought between the gas and its adsorbed state."], "run_times": ["a search for a fragment's poses with the learned potential PET-MAD (96 atoms): 406 s on 16 vCPUs (AMD EPYC).", "a search for a step's saddles with the learned potential PET-MAD (96 atoms): 2,357 s on 16 vCPUs (AMD EPYC).", "rev-vdW-DF2 search for a saddle and its ends in our DFT code, with the learned potential PET-MAD choosing the steps (96 atoms): 1,314 s on 16 vCPUs (AMD EPYC).", "rev-vdW-DF2 relaxation of a slab in our DFT code (90 atoms): 40 s on 16 vCPUs (AMD EPYC).", "rev-vdW-DF2 single point on a slab in our DFT code, with a search for lower electronic states, 3 runs (90 to 96 atoms): 27 to 255 s each on 16 vCPUs (AMD EPYC).", "r²SCAN+rVV10 single point on a slab in our DFT code, with a search for lower electronic states, 2 runs (90 to 96 atoms): 126 to 219 s each on 16 vCPUs (AMD EPYC).", "optB88-vdW single point on a slab in our DFT code, with a search for lower electronic states, 2 runs (90 to 96 atoms): 44 to 84 s each on 16 vCPUs (AMD EPYC).", "RPBE single point on a slab in our DFT code, with a search for lower electronic states, 2 runs (90 to 96 atoms): 29 to 87 s each on 16 vCPUs (AMD EPYC).", "searches for saddles and their ends with a learned potential, and not DFT (96 atoms): 43 s on one shared H100.", "rev-vdW-DF2 force constants of an adsorbate by finite differences in our DFT code (96 atoms): 884 s on 16 vCPUs (AMD EPYC)."]}